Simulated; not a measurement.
{"formula": "RbK3Na2Br6", "space_group": "C2/m", "property": "band gap", "method": {"name": "HSE06, without phonons or spin–orbit coupling, but for the values that name the coupling", "program": "dft"}, "notes": ["The change that spin–orbit coupling makes to the gap is from HSE06 made self-consistent with it."], "structure": {"cell": {"a": 19.684, "b": 4.513, "c": 9.103, "beta": 103.32}, "sites": [["Rb", "2a", 0, 0, 0], ["K", "2c", 0, 0, 0.5], ["K", "4i", 0.3367, 0, 0.1693], ["Na", "4i", 0.3287, 0, 0.6586], ["Br", "4i", 0.1715, 0, 0.1053], ["Br", "4i", 0.172, 0, 0.5702], ["Br", "4i", 0.49, 0, 0.7346]], "relaxed_in": "r²SCAN+rVV10", "starting_structure": "a calculated one from the Alexandria database"}, "values": {"band_gap_eV": 5.45, "gap_type": "direct", "valence_top_at": "Γ", "conduction_bottom_at": "Γ", "least_direct_gap_eV": 5.45, "band_gap_with_spin_orbit_eV": 5.28, "least_direct_gap_with_spin_orbit_eV": 5.28}, "ground_state": {"method": "r²SCAN+rVV10", "program": "dft", "energy_above_hull_meV_per_atom": 29, "band_gap_eV": 4.85, "magnetic_order": "none"}, "notes_on_the_results": {"on_the_method": {"known_error": "In our tests on ten ionic halides to which it gave 4 to 6 eV, HSE06 was 1.1 to 2.6 eV narrower than the measured band gap."}}, "run_times": {"this_property": ["HSE06 single point with band energies (12 atoms, 15 k-points, bands at 5 k-points): 16 s on 16 vCPUs (Intel Xeon).", "r²SCAN+SOC single point with band energies (12 atoms, 25 k-points, with a search for the band edges over many further k-points): 18 s on 16 vCPUs (Intel Xeon).", "HSE06+SOC single point (12 atoms, 15 k-points): 60 s on 16 vCPUs (Intel Xeon).", "r²SCAN single point, 2 runs (12 atoms): 13 s (24 k-points) and 37 s (108 k-points) on 4 vCPUs (Intel Xeon).", "r²SCAN single point with band energies (12 atoms, 24 k-points, bands at 78 k-points): 14 s on 16 vCPUs (Intel Xeon).", "r²SCAN single point with band energies (12 atoms, 24 k-points, bands at 5 k-points): 11 s on 4 vCPUs (Intel Xeon).", "Together these used 33 vCPU-minutes."]}}